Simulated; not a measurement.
{"formula": "CoCrF6", "space_group": "P-1", "property": "relaxed structure and formation energy", "method": {"name": "r²SCAN+U (U = 2.3 eV on Co and 1 eV on Cr)", "program": "dft", "known_error": "On oxides and halides with a U in our tests, it missed measured formation enthalpies by 0.03 eV per atom and volumes by 1% on average. Its competing phases and elements may have used any of our builds. Put on one zero, their energies agreed within 0.13 meV per atom in nine of ten, but about one magnetic run in fifty ended in another state."}, "notes": ["A learned potential took the relaxation's first steps, and DFT finished it. No distortion of lower symmetry was looked for, except any that an order of spins or orbitals brings, so the crystal may be unstable against one.", "The hull is built from a list of measured and predicted phases of these elements, in the same method. Most of those were relaxed by a learned potential and then loosely by DFT, which in a few left the potential's cell as it was.", "The energies of the metals with a U, and of O₂, F₂ and Cl₂, each have a shift that is fitted to measured formation enthalpies.", "In our tests on fluorides of Cr and Co, the method favoured the metal's higher valence by about 0.2 eV per metal atom, which bears on the energy above the hull.", "A label such as F1 counts that element's sites, in the structure's order.", "The formation energy is relative to Co's fitted energy, Cr's fitted energy and F₂'s fitted energy.", "In our tests on five chlorides and bromides, the gap in r²SCAN with a U was up to 1.5 eV too narrow. We have tested no fluoride, whose gap may be several eV too narrow.", "r²SCAN+U can choose the wrong magnetic order, or give one to a crystal that really has none.", "With a U, an order of the d orbitals can distort a crystal far more than it really does."], "caution": "Some of these results are doubtful; see the notes after them.", "structure": {"cell": {"a": 4.873, "b": 4.903, "c": 5.255, "alpha": 62.89, "beta": 62.55, "gamma": 60.7}, "sites": [["Co", "1a", 0, 0, 0], ["Cr", "1h", 0.5, 0.5, 0.5], ["F", "2i", 0.1208, 0.3788, 0.7535], ["F", "2i", 0.2462, 0.8736, 0.257], ["F", "2i", 0.3872, 0.7489, 0.7462]], "relaxed_in": "r²SCAN+U (U = 2.3 eV on Co and 1 eV on Cr)", "before_relaxation": {"source": "a calculated one, made by putting other elements into a structure from the Materials Project or the Crystallography Open Database and relaxing it with the learned potential PET-OMat", "space_group": "R-3", "cell": {"a": 5.031, "c": 13.526}, "sites": [["Co", "3a", 0, 0, 0], ["Cr", "3b", 0, 0, 0.5], ["F", "18f", 0.0014, 0.3762, 0.7497]]}}, "values": {"formation_energy_eV_per_atom": -2.588, "energy_above_hull_meV_per_atom": 0, "band_gap_eV": 0.99, "gap_is_direct": false, "least_direct_gap_eV": 1.04, "density_g_per_cm3": 4.03, "volume_Å3_per_atom": 11.6, "magnetic_order": "ferrimagnetic", "kind_of_order_is_decided_in_this_method": true, "net_moment_μB_per_formula_unit": 1.0, "dimensions_of_bonding": 3, "is_polar": false, "nearest_neighbours_Å": {"Cr–F": 1.9, "Co–F": 1.91}, "neighbours": {"Co": "6 F (4 at 1.91 and 2 at 1.94 Å) [CoF₆ octahedron]", "Cr": "6 F at 1.90 Å [CrF₆ octahedron]", "F1": "1 Cr at 1.90 Å and 1 Co at 1.91 Å (Cr–F–Co 141°)", "F2": "1 Cr at 1.90 Å and 1 Co at 1.91 Å (Cr–F–Co 142°)", "F3": "1 Cr at 1.90 Å and 1 Co at 1.94 Å (Cr–F–Co 140°)"}, "shortest_distances_of_other_pairs_Å": {"Co–Cr": 3.59}, "lowest_mixture_of_other_formulas": [{"formula": "CoF3", "space_group": "C2/c", "share_of_atoms": 0.5, "formation_energy_eV_per_atom": -2.131}, {"formula": "CrF3", "space_group": "R-3c", "share_of_atoms": 0.5, "formation_energy_eV_per_atom": -3.044, "structure_is_from": "the Materials Project"}], "energy_above_that_mixture_meV_per_atom": 0}, "notes_on_the_results": {"notes": ["The crystal's relaxation began in space group R-3 with 8 atoms in the primitive cell, and didn't keep that symmetry.", "Through its 6 F, Co shares corners with 6 Cr. Through its 6 F, Cr shares corners with 6 Co.", "Another structure of this formula, one built by analogy with a form of NiCrF₆, in space group R-3, lies 37 meV per atom above the crystal.", "Occupations of the d shells' natural orbitals, out of 1 for each spin, with U = 2.3 eV on Co and 1 eV on Cr: Co, majority 1.00 × 3, 0.99 × 2 and minority 1.00, 0.27, 0.23, 0.14, 0.10; Cr, majority 0.96, 0.95 × 2, 0.24, 0.23 and minority 0.21, 0.20, 0.09 × 3.", "The electrons with a U may settle in several states, and this is the lowest that a search found in this cell. The orbitals with a U have less symmetry than the starting structure, and the atoms were free to follow.", "The band gap is indirect, from the zone-boundary point k = (0.5, 0, 0.5) to a point near k = (0.51, 0.4, 0.4). Both edges of the gap belong to the minority spin. The least direct gap within one spin lies at the zone-boundary point k = (0.5, 0.5, 0.5). Here k is in the reciprocal axes of the conventional cell."]}, "run_times": {"relaxation_and_ground_state": ["r²SCAN+U single point (8 atoms, 98 k-points, spin-polarised): 9 s on 4 vCPUs (Intel Xeon 6975P-C).", "r²SCAN+U search for the lowest filling of the orbitals, 3 runs (8 atoms, 3×3×3 k-mesh, spin-polarised, light settings): 11 s to 2.2 min each on 4 vCPUs, summing to 4.4 min.", "r²SCAN+U single point, 24 runs: from 5 s (8 atoms, 60 k-points, spin-polarised, light settings) to 48 s (8 atoms, 150 k-points, spin-polarised, light settings) on 4 vCPUs, summing to 7.9 min.", "r²SCAN+U single point, 12 runs (spin-polarised): from 5 s (16 atoms, 72 k-points, light settings) to 27 s (32 atoms, 48 k-points, light settings) on 16 vCPUs (AMD EPYC), summing to 2.8 min.", "r²SCAN+U relaxation, 2 runs (8 atoms, spin-polarised): 44 s (5×5×5 k-mesh, 9 steps) and 57 s (6×6×6 k-mesh, 7 steps) on 4 vCPUs (Intel Xeon).", "r²SCAN+U relaxation, 3 runs (8 atoms, spin-polarised): from 27 s (448 k-points, 2 steps) to 47 s (6×6×6 k-mesh, 6 steps) on 16 vCPUs, summing to 1.9 min.", "r²SCAN+U relaxation, 2 runs (spin-polarised): 4 s (8 atoms, 448 k-points, 2 steps) and 6 s (32 atoms, 32 k-points, 7 steps) on one H100 GPU.", "r²SCAN+U single point with band energies, 3 runs (8 atoms, 448 k-points, spin-polarised): from 19 s (bands at 59 k-points) to 28 s (bands at 657 k-points) on 16 vCPUs, summing to 68 s.", "Together these used 2.5 vCPU-hours and 10 s of an H100."]}}